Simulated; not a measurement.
{"formula": "Ce3Sn7", "space_group": "Cmmm", "property": "altermagnetism and spin splitting", "method": {"name": "r²SCAN", "program": "dft", "known_error": "Its classing of a given order agreed with a second analysis for all 137 antiferromagnets in our tests, so it is as sure as the calculated order and structure."}, "notes": ["The values leave out spin–orbit coupling.", "The remaining notes are on the crystal's structure and ground state.", "r²SCAN leaves the 4f electron of trivalent Ce at the Fermi level, which can make an insulator a metal. A partly filled 4f shell has several states in r²SCAN, and a calculation can end in one that is up to 0.1 eV per atom above the lowest.", "r²SCAN can give a metal moments that are too large, or that the real one lacks, and can choose the wrong order."], "caution": "The crystal's structure or ground state is in some doubt; see the notes after the results.", "values": {"is_altermagnet": false, "largest_spin_moment_within_a_sphere_μB": 0.98}, "structure": {"cell": {"a": 4.554, "b": 26.01, "c": 4.639}, "sites": [["Ce", "2a", 0, 0, 0], ["Ce", "4i", 0, 0.183, 0], ["Sn", "2c", 0.5, 0, 0.5], ["Sn", "4i", 0, 0.4071, 0], ["Sn", "4j", 0, 0.0939, 0.5], ["Sn", "4j", 0, 0.2878, 0.5]], "relaxed_in": "r²SCAN", "starting_structure": "a calculated one from the Materials Project"}, "ground_state": {"method": "r²SCAN", "program": "dft", "energy_above_hull_meV_per_atom": 0, "magnetic_order": "antiferromagnetic"}, "notes_on_the_results": {"notes": ["In the calculated order, spins are opposed in half of the Ce2–Ce2 pairs at 4.16 Å and in all of the Ce1–Ce1 pairs at 4.55 Å. An element's sites are numbered as they come in the structure. The real crystal's pattern can be another.", "It isn't an altermagnet, since a translation takes one spin's atoms to the other's, which makes the two spins' bands the same at every k-point. None of the orders that were searched is one.", "The remaining notes are on the crystal's structure and ground state.", "A further run with spin–orbit coupling ended with markedly other moments than the ground state's, which may or may not be the coupling's doing."]}}